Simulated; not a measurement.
{"formula": "C13H11Cl2N3O3", "space_group": "P2_1", "property": "refractive index and optical absorption", "method": {"name": "r²SCAN+rVV10 by independent particles, moved to HSE06's gap, without excitons, local fields, phonons or spin–orbit coupling", "program": "dft", "known_error": "In our tests on three crystals of molecules or rare-gas atoms the refractive index was 6 to 9% too high, partly because their relaxed cells are denser than the measured ones."}, "notes": ["Local fields, which are strong in a molecule or a molecular ion, would lower the index most along its bonds, and can halve the birefringence, though they hardly changed a carbonate's.", "The onsets rest on HSE06's gap, which is too narrow in such crystals, and leave out excitons, which lower a real edge and so take back much of that error, or reverse it. In our two tests, that gap lay 0.3 and 0.4 eV above the measured edge of absorption.", "Coordinates of k are in the reciprocal axes of the conventional cell.", "The remaining notes are on the crystal's structure and ground state.", "In a crystal of molecules, the gap in r²SCAN+rVV10 was typically 35 to 45% narrower than by G₀W₀ in our tests."], "values": {"refractive_index_at_long_wavelengths": 1.89, "electronic_permittivity": 3.55, "refractive_index_at_589_nm": 1.99, "refractive_index_at_589_nm_by_polarisation": {"at 23° from a": 1.58, "along b": 2.0, "at 28° from c": 2.31}, "birefringence_at_long_wavelengths": 0.575, "birefringence_at_589_nm": 0.732, "abbe_number": 9.2, "onset_of_direct_absorption_at_1_per_μm_eV": 2.99, "onset_above_band_gap_eV": 0.0, "onset_of_direct_absorption_at_10_per_μm_eV": 3.41, "direct_absorption_at_589_nm_per_μm": 0, "efficiency_of_an_ideal_solar_cell_0.5_μm_thick_by_direct_absorption_percent": 4.4}, "structure": {"cell": {"a": 3.731, "b": 13.213, "c": 13.198, "beta": 94.11}, "sites": [["C", "2a", 0.0433, 0, 0.3779], ["C", "2a", 0.0339, 0.4342, 0.1228], ["C", "2a", 0.0885, 0.5094, 0.1951], ["C", "2a", 0.1692, 0.338, 0.1449], ["C", "2a", 0.1573, 0.4729, 0.7201], ["C", "2a", 0.1831, 0.547, 0.7952], ["C", "2a", 0.2788, 0.4916, 0.2884], ["C", "2a", 0.3123, 0.3786, 0.7426], ["C", "2a", 0.3517, 0.316, 0.237], ["C", "2a", 0.3851, 0.8708, 0.596], ["C", "2a", 0.3553, 0.5239, 0.8889], ["C", "2a", 0.4114, 0.3929, 0.3096], ["C", "2a", 0.4815, 0.3636, 0.8387], ["H", "2a", 0.0298, 0.8489, 0.4329], ["H", "2a", 0.132, 0.1741, 0.5005], ["H", "2a", 0.1187, 0.948, 0.949], ["H", "2a", 0.036, 0.674, 0.3971], ["H", "2a", 0.0633, 0.6206, 0.7805], ["H", "2a", 0.3085, 0.3171, 0.6881], ["H", "2a", 0.2947, 0.7933, 0.5811], ["H", "2a", 0.3752, 0.5803, 0.9489], ["H", "2a", 0.4537, 0.2405, 0.2537], ["H", "2a", 0.3931, 0.7914, 0.1417], ["H", "2a", 0.4845, 0.5402, 0.4147], ["O", "2a", 0.0896, 0.2178, 0.5581], ["O", "2a", 0.1458, 0.0873, 0.3958], ["O", "2a", 0.3308, 0.5675, 0.3548], ["N", "2a", 0.1169, 0.9225, 0.4443], ["N", "2a", 0.3117, 0.9434, 0.5322], ["N", "2a", 0.4968, 0.9341, 0.0888], ["Cl", "2a", 0.0808, 0.1294, 0.8295], ["Cl", "2a", 0.1024, 0.2454, 0.0527]], "relaxed_in": "r²SCAN+rVV10", "starting_structure": "a measured one from the Crystallography Open Database"}, "ground_state": {"method": "r²SCAN+rVV10", "program": "dft", "energy_above_hull_meV_per_atom": 311, "magnetic_order": "none"}, "notes_on_the_results": {"notes": ["Every transition is moved up by 0.76 eV, which makes the least direct gap 2.99 eV, as in HSE06. That is also its band gap.", "The transition across r²SCAN+rVV10's least direct gap, at the zone-boundary point k = (0, 0, 0.5), is weak: its Kane energy 2|p|²/m is 0.30 eV, as a mean over polarisations. Several states lie at each end, and the Kane energy is summed over those at one end. The first transition at that point whose mean Kane energy is 1 eV or more lies 0.93 eV higher.", "Some polarisation reaches 1 per μm at 2.99 eV, and each has done so by 3.44 eV. But they don't all reach it at once until 3.85 eV.", "Up to 10 eV, the mean ε₂, smoothed by 0.1 eV, has 6 peaks, of which the lowest in energy and the most prominent are 2.8 at 3.5 eV, 5.0 at 3.9 eV, 3.2 at 5.3 eV and 3.2 at 5.7 eV.", "Sunlight (AM1.5G) offers 1.9 mA/cm² above the band gap of 2.99 eV, of which a film 500 nm thick on a mirror, with no reflection at its front, absorbs 1.8. With only the radiative loss of a perfect absorber with that gap, a film's efficiency would be 4.4%.", "The remaining notes are on the crystal's structure and ground state.", "Its volume ends 7% smaller than in the measured structure from which it began. The calculation leaves out thermal and zero-point expansion."]}, "run_times": {"this_property": ["HSE06 single point with band energies (64 atoms, 20 k-points, bands at 6 k-points): 64 s on 32 vCPUs (Intel Xeon).", "r²SCAN+rVV10 single point with independent-particle optics (64 atoms, 32 k-points, 266 bands, k·p interpolation between the k-points): 41 s on 16 vCPUs (AMD EPYC).", "r²SCAN+rVV10 single point with independent-particle optics (64 atoms, 32 k-points, 1 k-point for the optics, 83 empty bands): 50 s on 16 vCPUs (Intel Xeon).", "Together these used 58 vCPU-minutes."]}}